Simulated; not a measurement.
{"material": "amorphous Ni₇₆P₁₄Ta₁₀", "nominal_atomic_percent": {"Ni": 76.0, "P": 14.0, "Ta": 10.0}, "how_its_cells_were_made": "The learned potential PET-MAD-S 1.6 cooled 6 melts of about 100 atoms (starting temperature 1900 to 2100 K) at 20 to 23 K/ps, with its pressure corrected to DFT's, to 45% of their starting temperature, and then to 300 K in a few ps. VASP, in r²SCAN at one k-point, with collinear spin from a ferromagnetic start, then relaxed each glass's atoms and volume at 0 K. So fast a quench leaves more disorder than a real glass has, and the composition may really crystallise or unmix.", "cell": "Number 4 of 6. One cell's values scatter about the glass's.", "atoms_in_the_cell": {"Ni": 76, "P": 14, "Ta": 10}, "structure": {"method": "A learned potential's quench, relaxed in r²SCAN by VASP.", "cubic_cell_side_angstrom": 10.44, "positions_angstrom": {"Ni": [[2.43, 10.28, 6.38], [0.04, 8.92, 3.37], [7.95, 0.67, 10.23], [0.89, 3.59, 6.68], [8.12, 7.21, 4.65], [3.41, 0.49, 8.54], [10.28, 0.65, 4.57], [8.65, 4.35, 2.41], [3.24, 9.14, 10.33], [7.06, 0.85, 8.02], [4.59, 4.57, 10.43], [4.41, 7.58, 3.2], [6.28, 6.49, 9.74], [3.96, 2.52, 9.52], [5.73, 3.67, 5.34], [6.41, 2.83, 9.44], [1.67, 6.69, 3.45], [0.07, 7.39, 5.11], [3.47, 3.8, 6.27], [4.28, 2.43, 1.56], [10.16, 5.97, 7.56], [4.04, 9.75, 4.52], [3.18, 4.91, 2.09], [9.19, 9.8, 1.6], [0.36, 3.14, 0.77], [1.8, 1.98, 5.01], [7.62, 2.77, 3.94], [5.74, 4.22, 2.81], [6.94, 9.14, 9.13], [1.69, 5.83, 6.08], [2.67, 4.43, 8.42], [2.54, 8.0, 5.29], [7.89, 4.87, 8.83], [4.22, 1.47, 5.47], [5.04, 2.17, 7.49], [9.2, 1.98, 8.38], [3.9, 6.35, 6.82], [7.41, 9.21, 6.11], [7.95, 7.83, 0.72], [5.95, 6.19, 5.26], [10.3, 0.94, 10.41], [3.13, 8.49, 7.92], [7.84, 5.65, 6.57], [3.85, 3.16, 3.84], [1.57, 5.48, 10.35], [8.44, 7.3, 8.74], [0.85, 9.22, 0.74], [9.26, 2.56, 5.67], [6.65, 2.37, 1.31], [0.69, 0.68, 2.36], [5.46, 8.17, 0.92], [9.52, 6.82, 2.61], [6.91, 4.69, 0.68], [0.37, 1.04, 6.94], [2.43, 9.04, 2.5], [4.47, 10.05, 1.94], [8.59, 3.1, 10.44], [3.01, 0.95, 3.24], [1.75, 4.25, 4.32], [3.81, 6.52, 9.3], [0.83, 8.16, 7.17], [1.98, 2.85, 2.39], [10.36, 2.89, 3.55], [6.04, 7.45, 7.43], [8.07, 0.1, 3.93], [6.92, 6.47, 2.58], [1.47, 2.16, 9.04], [9.16, 9.64, 7.81], [0.41, 7.46, 9.55], [0.59, 4.94, 2.28], [6.71, 1.26, 5.7], [3.11, 7.14, 1.23], [7.25, 3.13, 7.15], [10.41, 4.07, 9.06], [6.21, 8.98, 3.92], [6.85, 10.19, 1.76]], "P": [[7.37, 4.96, 4.22], [0.93, 7.07, 1.35], [8.98, 7.66, 6.64], [1.92, 6.49, 8.19], [2.52, 3.58, 0.29], [1.71, 9.95, 4.35], [9.22, 9.17, 9.94], [5.07, 6.05, 1.51], [9.23, 4.0, 7.25], [4.83, 7.98, 5.49], [2.53, 2.0, 7.14], [8.03, 8.49, 2.87], [8.73, 0.52, 6.13], [4.97, 8.35, 9.19]], "Ta": [[5.43, 0.53, 10.18], [2.46, 0.9, 0.71], [5.41, 4.72, 7.94], [3.74, 5.58, 4.47], [1.13, 9.97, 8.77], [8.86, 1.73, 2.07], [9.29, 5.62, 0.31], [9.9, 5.07, 4.73], [5.15, 10.02, 6.97], [5.65, 1.25, 3.42]]}}, "density": {"method": "The volume that VASP's r²SCAN gave after the learned potential's quench.", "known_error": "Against 31 measured amorphous metals it was 3% high on average, and its root-mean-square error in a change was 9%.", "g_per_cm3": 9.78}}